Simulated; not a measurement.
{"formula": "K2EuGeSe5", "space_group": "P2_1/c", "property": "relaxed structure and ground state", "method": {"name": "rVV10", "program": "VASP 6.6.1", "in_general": "The crystal is relaxed with density functional theory in VASP, a plane-wave PAW code, using rVV10, a nonlocal van der Waals functional, with spin. DFT starts from a learned potential's guess (PET-MAD or PET-OMat) where that lies near the starting structure, and from the starting structure too where the guess goes far. A few collinear magnetic orders are tried wherever a moment survives, and the relaxation keeps the starting symmetry unless such an order lowers it. All this is at 0 K, for perfectly ordered crystals, without zero-point energy, spin–orbit coupling or a Hubbard U. VASP gives the energies, forces and stresses, and our own optimiser moves the atoms and the cell, with the stress corrected for the finite cutoff.", "caveats": ["The ground state's runs didn't search the filling of the open d or f shell, so a state of lower energy, perhaps with a gap, may have been missed."]}, "caution": "Some of these results are doubtful; see the notes after them.", "structure": {"cell": {"a": 11.968, "b": 10.017, "c": 8.856, "beta": 89.44}, "sites": [["K", "4e", 0.0318, 0.2085, 0.0117], ["K", "4e", 0.1989, 0.5441, 0.8688], ["Eu", "4e", 0.4826, 0.2262, 0.1038], ["Ge", "4e", 0.2498, 0.0144, 0.804], ["Se", "4e", 0.0648, 0.5099, 0.2006], ["Se", "4e", 0.2568, 0.6545, 0.5062], ["Se", "4e", 0.29, 0.2417, 0.8779], ["Se", "4e", 0.4095, 0.536, 0.1341], ["Se", "4e", 0.4224, 0.5661, 0.6759]], "relaxed_in": "rVV10", "starting_structure": "a measured one from the Crystallography Open Database", "before_relaxation": {"space_group": "P2_1/c", "cell": {"a": 11.806, "b": 9.963, "c": 8.946, "beta": 91.19}, "sites": [["K", "4e", 0.0559, 0.1995, 0.0395], ["K", "4e", 0.1978, 0.5559, 0.8743], ["Eu", "4e", 0.4837, 0.2306, 0.1053], ["Ge", "4e", 0.253, 0.0207, 0.7908], ["Se", "4e", 0.0697, 0.5143, 0.1945], ["Se", "4e", 0.2468, 0.6306, 0.5004], ["Se", "4e", 0.2878, 0.2446, 0.8572], ["Se", "4e", 0.4037, 0.5381, 0.1352], ["Se", "4e", 0.4079, 0.566, 0.6589]]}}, "values": {"volume_Å3_per_atom": 29.49, "density_g_per_cm3": 4.37, "formation_energy_eV_per_atom": -1.04, "band_gap_eV": 0.0, "magnetic_order": "antiferromagnetic", "net_spin_moment_μB_per_formula_unit": 0.0, "largest_atomic_spin_moment_μB": 6.7}, "measured": ["Measured at 167 K: a = 11.806 Å, b = 9.963 Å, c = 8.946 Å and β = 91.19° (Evenson and Dorhout, Inorganic Chemistry, 2001; COD 4319633). The relaxed volume is 0.9% larger. In the measured cell, the relaxed fractional coordinates put the farthest atom 0.39 Å from its measured place. One Se atom's nearest Se in the measured crystal lies at 2.44 Å, and in the relaxed one those two lie 2.65 Å apart. One Ge atom's 4 nearest Se in the measured crystal lie at a mean of 2.36 Å, and in the relaxed one the same atoms lie at a mean of 2.44 Å. Either the calculation or the measurement may be at fault, since published coordinates are often much less sure than the cell."], "notes_on_the_results": {"notes": ["Relaxed K₂EuGeSe₅: space group P2_1/c, 36 atoms in the primitive cell, 29.49 Å³ per atom, 4.37 g/cm³", "Neighbours: K1 has 6 Se at 3.32 to 3.59 Å. K2 has 7 Se at 3.17 to 3.46 Å. Eu has 9 Se at 3.07 to 3.42 Å. Ge has 4 Se (2 at 2.42 and 2 at 2.47 Å) [GeSe₄ tetrahedron, angles 102 to 117°]. Se1 has 1 Ge at 2.42 Å and 6 K at 3.27 to 3.59 Å. Se2 has 1 Ge at 2.47 Å, 1 Se at 2.65 Å (Ge–Se–Se 102°), 3 K (1 at 3.33, 1 at 3.46 and 1 at 3.50 Å) and 1 Eu at 3.34 Å. Se3 has 1 Ge at 2.42 Å, 2 Eu at 3.07 and 3.35 Å and 2 K at 3.22 and 3.32 Å. Se4 has 1 Ge at 2.47 Å, 1 Se at 2.83 Å (Ge–Se–Se 97°), 3 Eu (1 at 3.23, 1 at 3.28 and 1 at 3.42 Å) and 1 K at 3.46 Å. Se5 has 2 Se at 2.65 and 2.83 Å, 3 Eu (2 at 3.08 and 1 at 3.15 Å) and 1 K at 3.17 Å. The shortest K–Ge distance is 3.72 Å and K–K 3.85 Å.", "DFT ends in this structure both from the starting structure and from a learned potential's guess.", "Formation energy: −1.040 eV per atom, from bcc K (space group Im-3m), bcc Eu (space group Im-3m, antiferromagnetic in rVV10), Ge (space group Fd-3m) and trigonal Se (space group P3_121).", "Magnetism: undecided, since the lowest states are too close to rank with confidence. One has a net moment of 7.0 μB per formula unit, and the results here are for another, which is antiferromagnetic, with no net moment. Spins are opposed in all of the Eu–Eu pairs at 4.45 Å and in all at 4.91 Å. The spins form (001) layers 1.8 to 2.6 Å apart, two up and two down. The moments within atomic spheres, whose radii are about 0.4 of each atom's shortest bond and so grow with it, are Eu ±6.70 μB.", "No state is clearly lower than this one, of those found from six collinear starts. On the structure relaxed from parallel spins, rougher runs with fewer k-points give the states these energies in meV per Eu, by the share of Eu–Eu pairs that are opposed: all at 4.45 Å, all at 4.91 Å, none at 5.66 Å and all at 11.97 Å, −2.4; this order (all at 4.45 Å, all at 4.91 Å, none at 5.66 Å and none at 11.97 Å), −2.1; half at 4.45 Å, all at 4.91 Å, half at 5.66 Å and all at 11.97 Å, −1.7; none at 4.45 Å, all at 4.91 Å, all at 5.66 Å and none at 11.97 Å, −1.7; parallel, 0. With the full k-points, and relaxed only where that promised a gain, this state lies 2.3 meV per Eu below parallel spins. Relaxing this order promised next to no gain, so its structure is the one to which the parallel start relaxed. The list leaves out further states, from −0.8 up.", "Band gap (rVV10): none, or under 0.05 eV, as the valence and conduction bands touch or nearly do. They are at most 0.04 eV apart, and the search goes no further. The density of states at the Fermi level, averaged over about 0.1 eV, is 0.44 per eV per atom. But rVV10 puts europium's filled 4f states too high, which often closes a gap. The electrons here nearly fill whole bands, so the real crystal may well be a semiconductor."], "on_the_method": {"caveats": ["The density of states at the Fermi level, averaged over about 0.1 eV, is 0.44 per eV per atom. But rVV10 puts europium's filled 4f states too high, which often closes a gap."]}}, "run_times": {"this_calculation": ["The learned potential PET-OMat, first guess at the structure, which DFT may not use (36 atoms): 11 s on 4 vCPUs (Intel Xeon).", "VASP, rVV10 single point, 14 runs (spin-polarised): from 12 min (36 atoms, 24 k-points, light settings) to 2.8 h (72 atoms, 24 k-points) on 32 vCPUs, summing to 11 h.", "The learned potential PET-OMat, finite-difference Hessian to precondition DFT's relaxation, 4 runs: from 11 s (36 atoms) to 17 s (72 atoms) on 4 vCPUs (Intel Xeon), summing to 61 s.", "VASP, rVV10 relaxation, 3 runs (36 atoms, spin-polarised): from 71 min (4 k-points, 7 steps) to 2.9 h (12 k-points, 8 steps) on 32 vCPUs, summing to 6.7 h.", "VASP, rVV10 relaxation, unfinished (72 atoms, 12 k-points, spin-polarised): 10 h on 32 vCPUs (Intel Xeon).", "VASP, rVV10 single point with band energies (36 atoms, 48 k-points, bands at 103 k-points, spin-polarised): 3.1 h on 32 vCPUs (AMD EPYC).", "Together these used 1000 vCPU-hours."]}}